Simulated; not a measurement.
{"material": "amorphous MgSrO₂ on GaN", "family": "amorphous insulators on GaN and silicon carbide", "design": {"channel": "GaN", "host": "Sr", "guest": "Mg", "share": 0.5, "nitrogen": 0}, "what": "one periodic stack of amorphous MgSrO₂ and GaN(0001), with two interfaces", "formula": "Ga120Mg30Sr30H18N120O69", "method": "Quenched from the melt with the learned potential PET-MAD, and partly relaxed in r²SCAN with the channel's inner planes held. The barriers use this stack's line-up, HSE06 edges for the channel, and dielectric-dependent PBE0 edges for the vibrating glass. The channel is two mirrored halves, whose backs are capped with hydrogen and face each other across a gap.", "check_against_measurements": {"summary": "Barriers for holes were compared with 18 photoemission values from three groups, mostly of simple oxides on GaN. A change of insulator within one group's values was 0.63 eV off, against 1.03 eV for predicting no change, but among the metal oxides alone it was hardly better than predicting no change. Barriers for electrons failed the same check (1.6 eV off, no better than no change), and oxynitrides, the interface's own dipole and the other properties are unchecked.", "properties": {"barrier for holes": {"bar": "missed, with an error in a change of 0.63 eV, where 0.5 was allowed and predicting no change gives 1.03", "least_change_taken_as_resolved": "0.65 eV"}}, "failed": {"barrier for electrons": "an error in a change of 1.63 eV, against a bar of 0.50 and 1.60 for predicting no change"}}, "known_limit": "Against 12 measured cases on GaN and SiC, ten of this method's conduction edges were within about 0.8 eV, as often high as low. MgO's was about 3 eV too low, and that of an oxide of Al and Ti 1.5 eV too high. So a change in the barrier for electrons between insulators was no better than predicting none.", "caveats": ["By our own rule, a cell is partly crystallised if its cations' strongest Bragg peak is over half a perfect crystal's. Glassy ones have 0.15 to 0.4 of it, and some lie between.", "The hybrid's gaps of these glasses can miss those of real films by about 2 eV either way. Silica's is 9.9 eV against a measured 8.9 (Afanas'ev and Stesmans, 2000), and MgO's barriers on GaN are 2.3 eV for holes and 0.1 for electrons, against a measured 1.2 and 2.8 (Supardan and colleagues, 2019)."], "against_photoemission": "This very pair wasn't compared. In the check's MgO on GaN, the insulator's conduction edge over the channel's valence edge is 2.91 eV below one group's measured value, and the barrier for holes is 1.12 eV above one group's measured value. This design may miss by another amount.", "quench_ps": 13.8, "partly_crystallised": false, "strongest_bragg_peak_of_the_cations": 0.215, "barriers_ev": {"electrons": 1.09, "holes": 0.677}, "r2scan_gap_at_one_k_point_ev": 1.937, "largest_force_left_ev_angstrom": 0.091, "structure_from_learned_potential": {"lattice_angstrom": [[9.567, 5.524, 0.0], [-9.567, 5.524, 0.0], [0.0, 0.0, 50.352]], "sites_fractional": [["Ga", 0.0084, 0.4997, 0.5581], ["Ga", 0.1763, 0.8348, 0.5593], ["Ga", 0.0093, 0.0239, 0.5556], ["Ga", 0.1502, 0.3112, 0.5548], ["Ga", 0.3411, 0.6648, 0.5591], ["Ga", 0.3393, 0.1683, 0.5577], ["Ga", 0.5117, 0.5006, 0.5597], ["Ga", 0.6689, 0.8289, 0.5612], ["Ga", 0.5121, 0.0033, 0.5573], ["Ga", 0.6777, 0.3411, 0.5592], ["Ga", 0.8454, 0.6816, 0.5592], ["Ga", 0.8334, 0.1638, 0.5465], ["N", 0.1738, 0.6668, 0.5452], ["N", 0.3425, 0.0011, 0.5455], ["N", 0.1796, 0.1682, 0.541], ["N", 0.3296, 0.4888, 0.5475], ["N", 0.506, 0.8311, 0.5452], ["N", 0.5088, 0.3343, 0.5453], ["N", 0.6724, 0.6689, 0.5452], ["N", 0.8306, 0.9939, 0.5439], ["N", 0.6713, 0.1735, 0.5428], ["N", 0.8449, 0.5106, 0.546], ["N", 0.0124, 0.8496, 0.5462], ["N", 0.9998, 0.3337, 0.5422], ["Ga", 0.1683, 0.6674, 0.5065], ["Ga", 0.3337, 0.9999, 0.5065], ["Ga", 0.1688, 0.1666, 0.5038], ["Ga", 0.3341, 0.4991, 0.507], ["Ga", 0.5009, 0.8327, 0.5065], ["Ga", 0.5009, 0.3337, 0.5065], ["Ga", 0.6674, 0.6667, 0.5066], ["Ga", 0.832, 0.9948, 0.5045], ["Ga", 0.6636, 0.1677, 0.5043], ["Ga", 0.8346, 0.5017, 0.5068], ["Ga", 0.0022, 0.8349, 0.5067], ["Ga", 0.0025, 0.3367, 0.5036], ["N", 0.0, 0.5, 0.4929], ["N", 0.1667, 0.8333, 0.4929], ["N", 0.0, 0.0, 0.4929], ["N", 0.1667, 0.3333, 0.4929], ["N", 0.3333, 0.6667, 0.4929], ["N", 0.3333, 0.1667, 0.4929], ["N", 0.5, 0.5, 0.4929], ["N", 0.6667, 0.8333, 0.4929], ["N", 0.5, 0.0, 0.4929], ["N", 0.6667, 0.3333, 0.4929], ["N", 0.8333, 0.6667, 0.4929], ["N", 0.8333, 0.1667, 0.4929], ["Ga", 0.0, 0.5, 0.4541], ["Ga", 0.1667, 0.8333, 0.4541], ["Ga", 0.0, 0.0, 0.4541], ["Ga", 0.1667, 0.3333, 0.4541], ["Ga", 0.3333, 0.6667, 0.4541], ["Ga", 0.3333, 0.1667, 0.4541], ["Ga", 0.5, 0.5, 0.4541], ["Ga", 0.6667, 0.8333, 0.4541], ["Ga", 0.5, 0.0, 0.4541], ["Ga", 0.6667, 0.3333, 0.4541], ["Ga", 0.8333, 0.6667, 0.4541], ["Ga", 0.8333, 0.1667, 0.4541], ["N", 0.1667, 0.6667, 0.4414], ["N", 0.3333, 1.0, 0.4414], ["N", 0.1667, 0.1667, 0.4414], ["N", 0.3333, 0.5, 0.4414], ["N", 0.5, 0.8333, 0.4414], ["N", 0.5, 0.3333, 0.4414], ["N", 0.6667, 0.6667, 0.4414], ["N", 0.8333, 1.0, 0.4414], ["N", 0.6667, 0.1667, 0.4414], ["N", 0.8333, 0.5, 0.4414], ["N", 0.0, 0.8333, 0.4414], ["N", 1.0, 0.3333, 0.4414], ["Ga", 0.1667, 0.6667, 0.4025], ["Ga", 0.3333, 1.0, 0.4025], ["Ga", 0.1667, 0.1667, 0.4025], ["Ga", 0.3333, 0.5, 0.4025], ["Ga", 0.5, 0.8333, 0.4025], ["Ga", 0.5, 0.3333, 0.4025], ["Ga", 0.6667, 0.6667, 0.4025], ["Ga", 0.8333, 1.0, 0.4025], ["Ga", 0.6667, 0.1667, 0.4025], ["Ga", 0.8333, 0.5, 0.4025], ["Ga", 0.0, 0.8333, 0.4025], ["Ga", 1.0, 0.3333, 0.4025], ["N", 0.0, 0.5, 0.3898], ["N", 0.1667, 0.8333, 0.3898], ["N", 0.0, 0.0, 0.3898], ["N", 0.1667, 0.3333, 0.3898], ["N", 0.3333, 0.6667, 0.3898], ["N", 0.3333, 0.1667, 0.3898], ["N", 0.5, 0.5, 0.3898], ["N", 0.6667, 0.8333, 0.3898], ["N", 0.5, 0.0, 0.3898], ["N", 0.6667, 0.3333, 0.3898], ["N", 0.8333, 0.6667, 0.3898], ["N", 0.8333, 0.1667, 0.3898], ["Ga", 0.0, 0.5, 0.3509], ["Ga", 0.1667, 0.8333, 0.3509], ["Ga", 0.0, 0.0, 0.3509], ["Ga", 0.1667, 0.3333, 0.3509], ["Ga", 0.3333, 0.6667, 0.3509], ["Ga", 0.3333, 0.1667, 0.3509], ["Ga", 0.5, 0.5, 0.3509], ["Ga", 0.6667, 0.8333, 0.3509], ["Ga", 0.5, 0.0, 0.3509], ["Ga", 0.6667, 0.3333, 0.3509], ["Ga", 0.8333, 0.6667, 0.3509], ["Ga", 0.8333, 0.1667, 0.3509], ["N", 0.1667, 0.6667, 0.3382], ["N", 0.3333, 1.0, 0.3382], ["N", 0.1667, 0.1667, 0.3382], ["N", 0.3333, 0.5, 0.3382], ["N", 0.5, 0.8333, 0.3382], ["N", 0.5, 0.3333, 0.3382], ["N", 0.6667, 0.6667, 0.3382], ["N", 0.8333, 1.0, 0.3382], ["N", 0.6667, 0.1667, 0.3382], ["N", 0.8333, 0.5, 0.3382], ["N", 0.0, 0.8333, 0.3382], ["N", 1.0, 0.3333, 0.3382], ["H", 0.3333, 1.0, 0.3179], ["H", 0.1667, 0.1667, 0.3179], ["H", 0.3333, 0.5, 0.3179], ["H", 0.5, 0.8333, 0.3179], ["H", 0.6667, 0.6667, 0.3179], ["H", 0.6667, 0.1667, 0.3179], ["H", 0.8333, 0.5, 0.3179], ["H", 0.0, 0.8333, 0.3179], ["H", 1.0, 0.3333, 0.3179], ["Ga", 0.9952, 0.5016, 1.0], ["Ga", 0.1636, 0.8296, 0.9991], ["Ga", 0.9992, 0.0002, 0.9979], ["Ga", 0.1606, 0.3291, 0.9994], ["Ga", 0.3294, 0.6641, 0.9988], ["Ga", 0.3303, 0.1643, 0.9973], ["Ga", 0.4972, 0.4981, 0.0102], ["Ga", 0.6627, 0.8327, 0.0085], ["Ga", 0.5017, 0.0024, 0.9988], ["Ga", 0.6657, 0.3379, 0.9991], ["Ga", 0.8251, 0.6735, 0.9987], ["Ga", 0.8305, 0.1674, 0.0001], ["N", 0.1652, 0.6642, 0.0129], ["N", 0.3323, 1.0, 0.0118], ["N", 0.1651, 0.1658, 0.012], ["N", 0.3287, 0.4978, 0.0127], ["N", 0.4942, 0.8303, 0.0132], ["N", 0.4964, 0.3304, 0.0131], ["N", 0.6616, 0.6663, 0.0159], ["N", 0.8317, 0.9992, 0.0129], ["N", 0.665, 0.1696, 0.0127], ["N", 0.8302, 0.5074, 0.0123], ["N", 0.9973, 0.8343, 0.0118], ["N", 0.998, 0.3341, 0.013], ["Ga", 0.1657, 0.6665, 0.0513], ["Ga", 0.3328, 0.9998, 0.0506], ["Ga", 0.167, 0.1664, 0.0508], ["Ga", 0.3293, 0.4997, 0.0525], ["Ga", 0.4966, 0.8332, 0.0524], ["Ga", 0.4996, 0.3289, 0.0524], ["Ga", 0.6691, 0.6672, 0.0544], ["Ga", 0.8366, 0.0028, 0.0523], ["Ga", 0.6665, 0.1669, 0.0512], ["Ga", 0.8332, 0.501, 0.051], ["Ga", 0.0004, 0.8339, 0.0507], ["Ga", 0.9999, 0.334, 0.0514], ["N", 0.0, 0.5, 0.0643], ["N", 0.1667, 0.8333, 0.0643], ["N", 0.0, 0.0, 0.0643], ["N", 0.1667, 0.3333, 0.0643], ["N", 0.3333, 0.6667, 0.0643], ["N", 0.3333, 0.1667, 0.0643], ["N", 0.5, 0.5, 0.0643], ["N", 0.6667, 0.8333, 0.0643], ["N", 0.5, 0.0, 0.0643], ["N", 0.6667, 0.3333, 0.0643], ["N", 0.8333, 0.6667, 0.0643], ["N", 0.8333, 0.1667, 0.0643], ["Ga", 0.0, 0.5, 0.1032], ["Ga", 0.1667, 0.8333, 0.1032], ["Ga", 0.0, 0.0, 0.1032], ["Ga", 0.1667, 0.3333, 0.1032], ["Ga", 0.3333, 0.6667, 0.1032], ["Ga", 0.3333, 0.1667, 0.1032], ["Ga", 0.5, 0.5, 0.1032], ["Ga", 0.6667, 0.8333, 0.1032], ["Ga", 0.5, 0.0, 0.1032], ["Ga", 0.6667, 0.3333, 0.1032], ["Ga", 0.8333, 0.6667, 0.1032], ["Ga", 0.8333, 0.1667, 0.1032], ["N", 0.1667, 0.6667, 0.1159], ["N", 0.3333, 1.0, 0.1159], ["N", 0.1667, 0.1667, 0.1159], ["N", 0.3333, 0.5, 0.1159], ["N", 0.5, 0.8333, 0.1159], ["N", 0.5, 0.3333, 0.1159], ["N", 0.6667, 0.6667, 0.1159], ["N", 0.8333, 1.0, 0.1159], ["N", 0.6667, 0.1667, 0.1159], ["N", 0.8333, 0.5, 0.1159], ["N", 0.0, 0.8333, 0.1159], ["N", 1.0, 0.3333, 0.1159], ["Ga", 0.1667, 0.6667, 0.1547], ["Ga", 0.3333, 1.0, 0.1547], ["Ga", 0.1667, 0.1667, 0.1547], ["Ga", 0.3333, 0.5, 0.1547], ["Ga", 0.5, 0.8333, 0.1547], ["Ga", 0.5, 0.3333, 0.1547], ["Ga", 0.6667, 0.6667, 0.1547], ["Ga", 0.8333, 1.0, 0.1547], ["Ga", 0.6667, 0.1667, 0.1547], ["Ga", 0.8333, 0.5, 0.1547], ["Ga", 0.0, 0.8333, 0.1547], ["Ga", 1.0, 0.3333, 0.1547], ["N", 0.0, 0.5, 0.1675], ["N", 0.1667, 0.8333, 0.1675], ["N", 0.0, 0.0, 0.1675], ["N", 0.1667, 0.3333, 0.1675], ["N", 0.3333, 0.6667, 0.1675], ["N", 0.3333, 0.1667, 0.1675], ["N", 0.5, 0.5, 0.1675], ["N", 0.6667, 0.8333, 0.1675], ["N", 0.5, 0.0, 0.1675], ["N", 0.6667, 0.3333, 0.1675], ["N", 0.8333, 0.6667, 0.1675], ["N", 0.8333, 0.1667, 0.1675], ["Ga", 0.0, 0.5, 0.2063], ["Ga", 0.1667, 0.8333, 0.2063], ["Ga", 0.0, 0.0, 0.2063], ["Ga", 0.1667, 0.3333, 0.2063], ["Ga", 0.3333, 0.6667, 0.2063], ["Ga", 0.3333, 0.1667, 0.2063], ["Ga", 0.5, 0.5, 0.2063], ["Ga", 0.6667, 0.8333, 0.2063], ["Ga", 0.5, 0.0, 0.2063], ["Ga", 0.6667, 0.3333, 0.2063], ["Ga", 0.8333, 0.6667, 0.2063], ["Ga", 0.8333, 0.1667, 0.2063], ["N", 0.1667, 0.6667, 0.219], ["N", 0.3333, 1.0, 0.219], ["N", 0.1667, 0.1667, 0.219], ["N", 0.3333, 0.5, 0.219], ["N", 0.5, 0.8333, 0.219], ["N", 0.5, 0.3333, 0.219], ["N", 0.6667, 0.6667, 0.219], ["N", 0.8333, 1.0, 0.219], ["N", 0.6667, 0.1667, 0.219], ["N", 0.8333, 0.5, 0.219], ["N", 0.0, 0.8333, 0.219], ["N", 1.0, 0.3333, 0.219], ["H", 0.3333, 1.0, 0.2393], ["H", 0.1667, 0.1667, 0.2393], ["H", 0.3333, 0.5, 0.2393], ["H", 0.5, 0.8333, 0.2393], ["H", 0.6667, 0.6667, 0.2393], ["H", 0.6667, 0.1667, 0.2393], ["H", 0.8333, 0.5, 0.2393], ["H", 0.0, 0.8333, 0.2393], ["H", 1.0, 0.3333, 0.2393], ["O", 0.733, 0.8309, 0.8971], ["Sr", 0.3289, 0.9252, 0.7377], ["Sr", 0.7545, 0.9064, 0.9403], ["O", 0.5051, 0.4039, 0.8481], ["Sr", 0.2949, 0.3787, 0.6085], ["Mg", 0.9146, 0.6106, 0.835], ["Sr", 0.5299, 0.8161, 0.7961], ["Sr", 0.8216, 0.2098, 0.6079], ["O", 0.2193, 0.412, 0.7621], ["Mg", 0.2967, 0.8398, 0.6522], ["O", 0.5701, 0.0285, 0.5916], ["O", 0.9935, 0.0171, 0.9619], ["O", 0.116, 0.4548, 0.7075], ["Mg", 0.6894, 0.0883, 0.8321], ["O", 0.4917, 0.9284, 0.6433], ["Sr", 0.5511, 0.0741, 0.6814], ["Mg", 0.1497, 0.499, 0.9479], ["O", 0.3269, 0.6523, 0.9622], ["O", 0.0134, 0.8613, 0.6996], ["O", 0.1448, 0.6443, 0.6465], ["O", 0.2612, 0.0156, 0.6488], ["O", 0.7244, 0.0831, 0.7936], ["Sr", 0.1563, 0.9784, 0.9361], ["Mg", 0.8772, 0.8057, 0.8798], ["Sr", 0.2511, 0.2192, 0.7763], ["Mg", 0.9713, 0.9766, 0.7661], ["O", 0.4064, 0.4782, 0.9029], ["Mg", 0.9162, 0.2947, 0.8971], ["O", 0.1645, 0.8124, 0.9633], ["O", 0.6745, 0.8275, 0.5981], ["O", 0.2919, 0.6893, 0.8071], ["O", 0.6707, 0.3514, 0.9632], ["O", 0.9889, 0.7257, 0.8038], ["Mg", 0.6324, 0.4919, 0.8178], ["O", 0.7419, 0.5931, 0.6492], ["O", 0.5296, 0.5038, 0.5957], ["O", 0.0504, 0.3417, 0.8145], ["O", 0.5667, 0.1374, 0.732], ["Sr", 0.5148, 0.154, 0.9323], ["Mg", 0.9297, 0.6962, 0.7663], ["Sr", 0.6691, 0.277, 0.7825], ["O", 0.7966, 0.4795, 0.7019], ["O", 0.5118, 0.9796, 0.9635], ["Sr", 0.3623, 0.5937, 0.7293], ["O", 0.2069, 0.3153, 0.8608], ["Mg", 0.8175, 0.3172, 0.9497], ["O", 0.9974, 0.078, 0.7984], ["Mg", 0.1957, 0.961, 0.6841], ["Mg", 0.0597, 0.3167, 0.7358], ["Mg", 0.1851, 0.6517, 0.6081], ["O", 0.8379, 0.1668, 0.9641], ["O", 0.9007, 0.3147, 0.757], ["Mg", 0.6486, 0.607, 0.7632], ["O", 0.8634, 0.7175, 0.5949], ["O", 0.4766, 0.8284, 0.7505], ["Sr", 0.533, 0.3331, 0.7183], ["O", 0.4849, 0.3244, 0.7942], ["Mg", 0.0947, 0.0335, 0.7216], ["O", 0.3322, 0.6455, 0.8663], ["Mg", 0.5195, 0.8537, 0.6101], ["Mg", 0.4351, 0.2229, 0.8276], ["Mg", 0.2392, 0.4672, 0.8857], ["Mg", 0.3247, 0.218, 0.6667], ["Sr", 0.4081, 0.4217, 0.9459], ["O", 0.9863, 0.1112, 0.7387], ["O", 0.7878, 0.6619, 0.852], ["Mg", 0.8677, 0.4584, 0.7368], ["O", 0.7053, 0.3339, 0.5947], ["Sr", 0.4531, 0.9182, 0.8706], ["Sr", 0.7081, 0.0387, 0.7446], ["Mg", 0.0798, 0.1599, 0.8349], ["Sr", 0.0991, 0.5346, 0.7803], ["Sr", 0.0986, 0.965, 0.6131], ["Sr", 0.6633, 0.3266, 0.8696], ["Mg", 0.9284, 0.3679, 0.8379], ["O", 0.5278, 0.1162, 0.8373], ["O", 0.3583, 0.6733, 0.596], ["O", 0.983, 0.4891, 0.9634], ["O", 0.5248, 0.2703, 0.669], ["Sr", 0.7688, 0.6865, 0.6955], ["O", 0.0233, 0.5454, 0.8548], ["Sr", 0.1349, 0.6863, 0.894], ["O", 0.0987, 0.4548, 0.911], ["O", 0.5852, 0.6287, 0.802], ["Sr", 0.3221, 0.4681, 0.8195], ["O", 0.1677, 0.3431, 0.9626], ["Mg", 0.7218, 0.4127, 0.6657], ["O", 0.6514, 0.9085, 0.8465], ["O", 0.2238, 0.8394, 0.8525], ["Sr", 0.1933, 0.0157, 0.8709], ["O", 0.7561, 0.5041, 0.7615], ["O", 0.7765, 0.4143, 0.8241], ["O", 0.3003, 0.8654, 0.692], ["Sr", 0.8868, 0.5443, 0.6183], ["O", 0.5589, 0.5636, 0.7278], ["O", 0.8238, 0.206, 0.8617], ["O", 0.8238, 0.3215, 0.6491], ["O", 0.9053, 0.1248, 0.912], ["Sr", 0.2181, 0.9061, 0.8065], ["Sr", 0.565, 0.6617, 0.8688], ["Mg", 0.6863, 0.6615, 0.6134], ["O", 0.2364, 0.1183, 0.8257], ["Mg", 0.3767, 0.3328, 0.8777], ["O", 0.7767, 0.3381, 0.9131], ["O", 0.0337, 0.4715, 0.5937], ["O", 0.174, 0.8139, 0.5956], ["O", 0.2294, 0.3071, 0.6516], ["O", 0.0454, 0.6446, 0.7445], ["Mg", 0.0035, 0.1842, 0.9457], ["Mg", 0.2114, 0.6654, 0.8412], ["Mg", 0.8214, 0.0185, 0.8766], ["Sr", 0.0663, 0.6473, 0.6963], ["Sr", 0.8297, 0.8424, 0.8179], ["O", 0.4081, 0.1922, 0.8934], ["O", 0.153, 0.9858, 0.7583], ["O", 0.3378, 0.8975, 0.9138], ["O", 0.9995, 0.793, 0.9055], ["O", 0.344, 0.1835, 0.9613], ["Mg", 0.3411, 0.8287, 0.9487], ["O", 0.8186, 0.7938, 0.7649], ["O", 0.9644, 0.9871, 0.8585], ["Sr", 0.0775, 0.3956, 0.6625], ["O", 0.7724, 0.6991, 0.9656], ["Mg", 0.9309, 0.2049, 0.7878], ["Sr", 0.4889, 0.1561, 0.6186], ["Sr", 0.8668, 0.5991, 0.9374], ["O", 0.0403, 0.1699, 0.5837], ["O", 0.2744, 0.1405, 0.7037], ["O", 0.3089, 0.165, 0.5936]]}, "structure_after_r2scan": {"lattice_angstrom": [[9.567, 5.524, 0.0], [-9.567, 5.524, 0.0], [0.0, 0.0, 50.352]], "sites_fractional": [["Ga", 0.0061, 0.4994, 0.5578], ["Ga", 0.1742, 0.8346, 0.5588], ["Ga", 0.0075, 0.023, 0.5555], ["Ga", 0.149, 0.3119, 0.5546], ["Ga", 0.3389, 0.6647, 0.5589], ["Ga", 0.337, 0.1677, 0.5575], ["Ga", 0.5093, 0.5001, 0.5593], ["Ga", 0.6671, 0.8287, 0.5609], ["Ga", 0.5097, 0.0024, 0.5573], ["Ga", 0.6752, 0.3403, 0.559], ["Ga", 0.8431, 0.6804, 0.559], ["Ga", 0.8339, 0.1641, 0.5474], ["N", 0.1722, 0.6666, 0.545], ["N", 0.3408, 0.001, 0.5453], ["N", 0.1774, 0.168, 0.5409], ["N", 0.3284, 0.4892, 0.5472], ["N", 0.5043, 0.8309, 0.5451], ["N", 0.5066, 0.3338, 0.5451], ["N", 0.6707, 0.6687, 0.5451], ["N", 0.8291, 0.9937, 0.5437], ["N", 0.6708, 0.1725, 0.543], ["N", 0.8427, 0.5097, 0.5458], ["N", 0.0104, 0.8489, 0.546], ["N", 0.9989, 0.334, 0.542], ["Ga", 0.1681, 0.6672, 0.5064], ["Ga", 0.3337, 1.0, 0.5065], ["Ga", 0.1687, 0.1667, 0.5038], ["Ga", 0.3337, 0.4991, 0.5071], ["Ga", 0.5008, 0.8327, 0.5066], ["Ga", 0.5007, 0.3336, 0.5065], ["Ga", 0.6672, 0.6669, 0.5066], ["Ga", 0.8318, 0.9951, 0.5046], ["Ga", 0.664, 0.1677, 0.5046], ["Ga", 0.8343, 0.5017, 0.5068], ["Ga", 0.0018, 0.835, 0.5067], ["Ga", 0.0021, 0.3365, 0.5037], ["N", 0.0, 0.5, 0.4929], ["N", 0.1667, 0.8333, 0.4929], ["N", 0.0, 0.0, 0.4929], ["N", 0.1667, 0.3333, 0.4929], ["N", 0.3333, 0.6667, 0.4929], ["N", 0.3333, 0.1667, 0.4929], ["N", 0.5, 0.5, 0.4929], ["N", 0.6667, 0.8333, 0.4929], ["N", 0.5, 0.0, 0.4929], ["N", 0.6667, 0.3333, 0.4929], ["N", 0.8333, 0.6667, 0.4929], ["N", 0.8333, 0.1667, 0.4929], ["Ga", 0.0, 0.5, 0.4541], ["Ga", 0.1667, 0.8333, 0.4541], ["Ga", 0.0, 0.0, 0.4541], ["Ga", 0.1667, 0.3333, 0.4541], ["Ga", 0.3333, 0.6667, 0.4541], ["Ga", 0.3333, 0.1667, 0.4541], ["Ga", 0.5, 0.5, 0.4541], ["Ga", 0.6667, 0.8333, 0.4541], ["Ga", 0.5, 0.0, 0.4541], ["Ga", 0.6667, 0.3333, 0.4541], ["Ga", 0.8333, 0.6667, 0.4541], ["Ga", 0.8333, 0.1667, 0.4541], ["N", 0.1667, 0.6667, 0.4414], ["N", 0.3333, 1.0, 0.4414], ["N", 0.1667, 0.1667, 0.4414], ["N", 0.3333, 0.5, 0.4414], ["N", 0.5, 0.8333, 0.4414], ["N", 0.5, 0.3333, 0.4414], ["N", 0.6667, 0.6667, 0.4414], ["N", 0.8333, 1.0, 0.4414], ["N", 0.6667, 0.1667, 0.4414], ["N", 0.8333, 0.5, 0.4414], ["N", 0.0, 0.8333, 0.4414], ["N", 1.0, 0.3333, 0.4414], ["Ga", 0.1667, 0.6667, 0.4025], ["Ga", 0.3333, 1.0, 0.4025], ["Ga", 0.1667, 0.1667, 0.4025], ["Ga", 0.3333, 0.5, 0.4025], ["Ga", 0.5, 0.8333, 0.4025], ["Ga", 0.5, 0.3333, 0.4025], ["Ga", 0.6667, 0.6667, 0.4025], ["Ga", 0.8333, 1.0, 0.4025], ["Ga", 0.6667, 0.1667, 0.4025], ["Ga", 0.8333, 0.5, 0.4025], ["Ga", 0.0, 0.8333, 0.4025], ["Ga", 1.0, 0.3333, 0.4025], ["N", 0.0, 0.5, 0.3898], ["N", 0.1667, 0.8333, 0.3898], ["N", 0.0, 0.0, 0.3898], ["N", 0.1667, 0.3333, 0.3898], ["N", 0.3333, 0.6667, 0.3898], ["N", 0.3333, 0.1667, 0.3898], ["N", 0.5, 0.5, 0.3898], ["N", 0.6667, 0.8333, 0.3898], ["N", 0.5, 0.0, 0.3898], ["N", 0.6667, 0.3333, 0.3898], ["N", 0.8333, 0.6667, 0.3898], ["N", 0.8333, 0.1667, 0.3898], ["Ga", 0.0, 0.5, 0.3509], ["Ga", 0.1667, 0.8333, 0.3509], ["Ga", 0.0, 0.0, 0.3509], ["Ga", 0.1667, 0.3333, 0.3509], ["Ga", 0.3333, 0.6667, 0.3509], ["Ga", 0.3333, 0.1667, 0.3509], ["Ga", 0.5, 0.5, 0.3509], ["Ga", 0.6667, 0.8333, 0.3509], ["Ga", 0.5, 0.0, 0.3509], ["Ga", 0.6667, 0.3333, 0.3509], ["Ga", 0.8333, 0.6667, 0.3509], ["Ga", 0.8333, 0.1667, 0.3509], ["N", 0.1667, 0.6667, 0.3382], ["N", 0.3333, 1.0, 0.3382], ["N", 0.1667, 0.1667, 0.3382], ["N", 0.3333, 0.5, 0.3382], ["N", 0.5, 0.8333, 0.3382], ["N", 0.5, 0.3333, 0.3382], ["N", 0.6667, 0.6667, 0.3382], ["N", 0.8333, 1.0, 0.3382], ["N", 0.6667, 0.1667, 0.3382], ["N", 0.8333, 0.5, 0.3382], ["N", 0.0, 0.8333, 0.3382], ["N", 1.0, 0.3333, 0.3382], ["H", 0.3333, 1.0, 0.3179], ["H", 0.1667, 0.1667, 0.3179], ["H", 0.3333, 0.5, 0.3179], ["H", 0.5, 0.8333, 0.3179], ["H", 0.6667, 0.6667, 0.3179], ["H", 0.6667, 0.1667, 0.3179], ["H", 0.8333, 0.5, 0.3179], ["H", 0.0, 0.8333, 0.3179], ["H", 1.0, 0.3333, 0.3179], ["Ga", 0.9953, 0.5003, 0.9993], ["Ga", 0.1619, 0.8281, 0.9987], ["Ga", 0.9978, 0.9999, 0.9977], ["Ga", 0.1613, 0.3284, 0.9985], ["Ga", 0.3283, 0.6637, 0.9984], ["Ga", 0.3298, 0.1607, 0.9985], ["Ga", 0.4967, 0.4982, 0.0087], ["Ga", 0.6626, 0.8317, 0.0079], ["Ga", 0.4998, 0.0003, 0.9983], ["Ga", 0.6643, 0.337, 0.9984], ["Ga", 0.8234, 0.6736, 0.9992], ["Ga", 0.8291, 0.167, 0.9998], ["N", 0.1639, 0.6632, 0.0127], ["N", 0.331, 0.996, 0.0123], ["N", 0.1645, 0.1652, 0.012], ["N", 0.328, 0.4972, 0.0123], ["N", 0.4941, 0.8295, 0.0129], ["N", 0.4965, 0.3308, 0.013], ["N", 0.6601, 0.6652, 0.0161], ["N", 0.8309, 0.9994, 0.0128], ["N", 0.6634, 0.1688, 0.0124], ["N", 0.83, 0.5064, 0.0119], ["N", 0.9966, 0.8343, 0.0119], ["N", 0.9983, 0.3332, 0.0126], ["Ga", 0.1655, 0.6664, 0.051], ["Ga", 0.3327, 0.999, 0.0507], ["Ga", 0.1667, 0.1665, 0.0507], ["Ga", 0.3296, 0.4996, 0.052], ["Ga", 0.4966, 0.8332, 0.052], ["Ga", 0.4997, 0.3298, 0.0521], ["Ga", 0.6682, 0.6667, 0.0543], ["Ga", 0.8362, 0.0027, 0.052], ["Ga", 0.666, 0.1668, 0.0509], ["Ga", 0.8333, 0.5009, 0.0507], ["Ga", 0.0005, 0.8341, 0.0506], ["Ga", 0.0001, 0.334, 0.051], ["N", 0.0, 0.5, 0.0643], ["N", 0.1667, 0.8333, 0.0643], ["N", 0.0, 0.0, 0.0643], ["N", 0.1667, 0.3333, 0.0643], ["N", 0.3333, 0.6667, 0.0643], ["N", 0.3333, 0.1667, 0.0643], ["N", 0.5, 0.5, 0.0643], ["N", 0.6667, 0.8333, 0.0643], ["N", 0.5, 0.0, 0.0643], ["N", 0.6667, 0.3333, 0.0643], ["N", 0.8333, 0.6667, 0.0643], ["N", 0.8333, 0.1667, 0.0643], ["Ga", 0.0, 0.5, 0.1032], ["Ga", 0.1667, 0.8333, 0.1032], ["Ga", 0.0, 0.0, 0.1032], ["Ga", 0.1667, 0.3333, 0.1032], ["Ga", 0.3333, 0.6667, 0.1032], ["Ga", 0.3333, 0.1667, 0.1032], ["Ga", 0.5, 0.5, 0.1032], ["Ga", 0.6667, 0.8333, 0.1032], ["Ga", 0.5, 0.0, 0.1032], ["Ga", 0.6667, 0.3333, 0.1032], ["Ga", 0.8333, 0.6667, 0.1032], ["Ga", 0.8333, 0.1667, 0.1032], ["N", 0.1667, 0.6667, 0.1159], ["N", 0.3333, 1.0, 0.1159], ["N", 0.1667, 0.1667, 0.1159], ["N", 0.3333, 0.5, 0.1159], ["N", 0.5, 0.8333, 0.1159], ["N", 0.5, 0.3333, 0.1159], ["N", 0.6667, 0.6667, 0.1159], ["N", 0.8333, 1.0, 0.1159], ["N", 0.6667, 0.1667, 0.1159], ["N", 0.8333, 0.5, 0.1159], ["N", 0.0, 0.8333, 0.1159], ["N", 1.0, 0.3333, 0.1159], ["Ga", 0.1667, 0.6667, 0.1547], ["Ga", 0.3333, 1.0, 0.1547], ["Ga", 0.1667, 0.1667, 0.1547], ["Ga", 0.3333, 0.5, 0.1547], ["Ga", 0.5, 0.8333, 0.1547], ["Ga", 0.5, 0.3333, 0.1547], ["Ga", 0.6667, 0.6667, 0.1547], ["Ga", 0.8333, 1.0, 0.1547], ["Ga", 0.6667, 0.1667, 0.1547], ["Ga", 0.8333, 0.5, 0.1547], ["Ga", 0.0, 0.8333, 0.1547], ["Ga", 1.0, 0.3333, 0.1547], ["N", 0.0, 0.5, 0.1675], ["N", 0.1667, 0.8333, 0.1675], ["N", 0.0, 0.0, 0.1675], ["N", 0.1667, 0.3333, 0.1675], ["N", 0.3333, 0.6667, 0.1675], ["N", 0.3333, 0.1667, 0.1675], ["N", 0.5, 0.5, 0.1675], ["N", 0.6667, 0.8333, 0.1675], ["N", 0.5, 0.0, 0.1675], ["N", 0.6667, 0.3333, 0.1675], ["N", 0.8333, 0.6667, 0.1675], ["N", 0.8333, 0.1667, 0.1675], ["Ga", 0.0, 0.5, 0.2063], ["Ga", 0.1667, 0.8333, 0.2063], ["Ga", 0.0, 0.0, 0.2063], ["Ga", 0.1667, 0.3333, 0.2063], ["Ga", 0.3333, 0.6667, 0.2063], ["Ga", 0.3333, 0.1667, 0.2063], ["Ga", 0.5, 0.5, 0.2063], ["Ga", 0.6667, 0.8333, 0.2063], ["Ga", 0.5, 0.0, 0.2063], ["Ga", 0.6667, 0.3333, 0.2063], ["Ga", 0.8333, 0.6667, 0.2063], ["Ga", 0.8333, 0.1667, 0.2063], ["N", 0.1667, 0.6667, 0.219], ["N", 0.3333, 1.0, 0.219], ["N", 0.1667, 0.1667, 0.219], ["N", 0.3333, 0.5, 0.219], ["N", 0.5, 0.8333, 0.219], ["N", 0.5, 0.3333, 0.219], ["N", 0.6667, 0.6667, 0.219], ["N", 0.8333, 1.0, 0.219], ["N", 0.6667, 0.1667, 0.219], ["N", 0.8333, 0.5, 0.219], ["N", 0.0, 0.8333, 0.219], ["N", 1.0, 0.3333, 0.219], ["H", 0.3333, 1.0, 0.2393], ["H", 0.1667, 0.1667, 0.2393], ["H", 0.3333, 0.5, 0.2393], ["H", 0.5, 0.8333, 0.2393], ["H", 0.6667, 0.6667, 0.2393], ["H", 0.6667, 0.1667, 0.2393], ["H", 0.8333, 0.5, 0.2393], ["H", 0.0, 0.8333, 0.2393], ["H", 1.0, 0.3333, 0.2393], ["O", 0.7199, 0.8285, 0.8973], ["Sr", 0.3214, 0.9208, 0.7392], ["Sr", 0.7441, 0.9026, 0.9407], ["O", 0.4886, 0.3861, 0.8483], ["Sr", 0.2903, 0.3765, 0.6084], ["Mg", 0.8943, 0.6036, 0.8343], ["Sr", 0.5095, 0.806, 0.796], ["Sr", 0.8118, 0.2066, 0.6083], ["O", 0.2149, 0.4057, 0.7582], ["Mg", 0.2902, 0.8359, 0.6531], ["O", 0.5629, 0.0255, 0.5919], ["O", 0.9884, 0.0151, 0.9618], ["O", 0.1038, 0.4522, 0.7066], ["Mg", 0.6793, 0.0838, 0.833], ["O", 0.4854, 0.9236, 0.644], ["Sr", 0.5393, 0.0713, 0.6825], ["Mg", 0.1514, 0.4957, 0.9469], ["O", 0.3216, 0.652, 0.962], ["O", 0.0023, 0.8585, 0.6987], ["O", 0.1366, 0.6429, 0.6461], ["O", 0.2534, 0.0098, 0.649], ["O", 0.7112, 0.0797, 0.794], ["Sr", 0.1563, 0.9844, 0.936], ["Mg", 0.8646, 0.7983, 0.8812], ["Sr", 0.2399, 0.2167, 0.7768], ["Mg", 0.9579, 0.9729, 0.7667], ["O", 0.3979, 0.4823, 0.9003], ["Mg", 0.9123, 0.2913, 0.8959], ["O", 0.1572, 0.8095, 0.9628], ["O", 0.6705, 0.8273, 0.5978], ["O", 0.2692, 0.717, 0.8035], ["O", 0.6681, 0.3506, 0.9624], ["O", 0.9571, 0.7265, 0.8043], ["Mg", 0.6063, 0.4682, 0.8148], ["O", 0.7318, 0.59, 0.6486], ["O", 0.5246, 0.5039, 0.5952], ["O", 0.0482, 0.3577, 0.8114], ["O", 0.5576, 0.1309, 0.7319], ["Sr", 0.5098, 0.1441, 0.9313], ["Mg", 0.9055, 0.6863, 0.7669], ["Sr", 0.6605, 0.2687, 0.7805], ["O", 0.784, 0.4765, 0.7015], ["O", 0.5066, 0.9747, 0.963], ["Sr", 0.3536, 0.5903, 0.7259], ["O", 0.1856, 0.3039, 0.8609], ["Mg", 0.815, 0.3173, 0.9487], ["O", 0.9855, 0.0766, 0.7991], ["Mg", 0.1873, 0.9577, 0.6845], ["Mg", 0.0467, 0.3088, 0.7343], ["Mg", 0.1802, 0.652, 0.6078], ["O", 0.8328, 0.166, 0.9638], ["O", 0.8903, 0.311, 0.7559], ["Mg", 0.6305, 0.6064, 0.7618], ["O", 0.859, 0.7148, 0.5947], ["O", 0.4673, 0.8181, 0.7494], ["Sr", 0.5214, 0.331, 0.7188], ["O", 0.4683, 0.2943, 0.7942], ["Mg", 0.0822, 0.0275, 0.7219], ["O", 0.3186, 0.624, 0.8588], ["Mg", 0.5143, 0.8512, 0.6105], ["Mg", 0.4242, 0.2049, 0.8289], ["Mg", 0.2286, 0.4655, 0.884], ["Mg", 0.3133, 0.2142, 0.6669], ["Sr", 0.3952, 0.381, 0.9405], ["O", 0.9689, 0.1023, 0.738], ["O", 0.7727, 0.6482, 0.8548], ["Mg", 0.8516, 0.4543, 0.7366], ["O", 0.6988, 0.3318, 0.5945], ["Sr", 0.44, 0.8958, 0.8694], ["Sr", 0.6989, 0.0276, 0.7448], ["Mg", 0.0662, 0.1423, 0.8363], ["Sr", 0.1053, 0.5338, 0.7759], ["Sr", 0.0937, 0.9623, 0.6132], ["Sr", 0.6748, 0.3467, 0.8683], ["Mg", 0.921, 0.366, 0.8359], ["O", 0.5226, 0.1142, 0.8438], ["O", 0.3533, 0.6727, 0.5957], ["O", 0.9829, 0.4861, 0.9627], ["O", 0.5133, 0.2657, 0.6686], ["Sr", 0.7573, 0.6834, 0.6951], ["O", 0.0049, 0.5401, 0.8542], ["Sr", 0.1184, 0.681, 0.8932], ["O", 0.093, 0.4557, 0.9099], ["O", 0.5612, 0.6102, 0.801], ["Sr", 0.3035, 0.4561, 0.8224], ["O", 0.1671, 0.3374, 0.9615], ["Mg", 0.7092, 0.4095, 0.6656], ["O", 0.6406, 0.8992, 0.8451], ["O", 0.2103, 0.8304, 0.8532], ["Sr", 0.1813, 0.0053, 0.8724], ["O", 0.7315, 0.4959, 0.7606], ["O", 0.7621, 0.4073, 0.8225], ["O", 0.2903, 0.8609, 0.6928], ["Sr", 0.8813, 0.5418, 0.6189], ["O", 0.5504, 0.5634, 0.7254], ["O", 0.8269, 0.2037, 0.86], ["O", 0.8142, 0.3214, 0.6488], ["O", 0.8991, 0.1221, 0.9117], ["Sr", 0.1895, 0.8962, 0.8061], ["Sr", 0.5575, 0.6534, 0.8682], ["Mg", 0.6816, 0.6595, 0.6132], ["O", 0.225, 0.1087, 0.828], ["Mg", 0.3557, 0.3228, 0.8778], ["O", 0.7695, 0.3314, 0.9119], ["O", 0.0285, 0.4718, 0.5934], ["O", 0.1715, 0.8146, 0.595], ["O", 0.2177, 0.3007, 0.6508], ["O", 0.0237, 0.64, 0.7445], ["Mg", 0.9964, 0.1801, 0.9454], ["Mg", 0.1906, 0.6593, 0.8383], ["Mg", 0.8142, 0.0143, 0.8768], ["Sr", 0.0523, 0.644, 0.6967], ["Sr", 0.8094, 0.8334, 0.8185], ["O", 0.3475, 0.19, 0.9042], ["O", 0.14, 0.9834, 0.7585], ["O", 0.3343, 0.8918, 0.9126], ["O", 0.9919, 0.7918, 0.9064], ["O", 0.3442, 0.1661, 0.9629], ["Mg", 0.3338, 0.8246, 0.9482], ["O", 0.7994, 0.7923, 0.7645], ["O", 0.9514, 0.9735, 0.8589], ["Sr", 0.0679, 0.3937, 0.6619], ["O", 0.7668, 0.7003, 0.9664], ["Mg", 0.92, 0.2049, 0.788], ["Sr", 0.4805, 0.1524, 0.6192], ["Sr", 0.8696, 0.6067, 0.9393], ["O", 0.0354, 0.1703, 0.5832], ["O", 0.2629, 0.1368, 0.7037], ["O", 0.3036, 0.1632, 0.5932]]}, "definitions": "The barrier for holes is the channel's valence edge less the insulator's, and that for electrons is the insulator's conduction edge less the channel's. By our own rule, the glass's valence edge passes over one filled level for every 20 anions, which in oxides usually puts it 0.2 to 0.7 eV under the highest, and with nitrogen can put it further. Its conduction edge passes over up to as many empty levels that are spread over fewer than ten atoms.", "run_times": ["r²SCAN and HSE06 on the channel's crystal (4 atoms): 11 s on 16 vCPUs (Intel Xeon).", "melt, quench and vibrations of the glass with PET-MAD, 6 runs (116 atoms): 2,060 to 2,735 s each on 4 vCPUs (AMD EPYC).", "r²SCAN relaxation of the glass in the DFT code, 6 runs (116 atoms): 131 to 851 s each on 16 vCPUs (AMD EPYC).", "levels of the glass in the DFT code, once with HSE06 and twice with dielectric-dependent PBE0, 6 runs (116 atoms): 345 to 571 s each on 16 vCPUs (AMD EPYC, Intel Xeon).", "melt and quench of the insulator on the channel with PET-MAD, 10 runs (297 atoms): 733 to 1,614 s each on 16 vCPUs (AMD EPYC, Intel Xeon).", "r²SCAN relaxation of the stack in the DFT code, 10 runs (387 atoms): 489 to 1,126 s each on 16 vCPUs (AMD EPYC, Intel Xeon)."]}